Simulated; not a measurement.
{"formula": "FrKH4", "space_group": "P1", "property": "refractive index and optical absorption", "method": {"name": "r²SCAN by independent particles, moved to HSE06's gap, without excitons, local fields, phonons or spin–orbit coupling", "program": "dft", "known_error": "In our tests on 54 crystals with direct gaps over 1.2 eV, it missed the refractive index measured below the gap by 3% on average, while Abbe numbers were about a quarter too high, and absorption near the edge was often only half the measured."}, "notes": ["The onsets share the error of HSE06's gap. In our tests on 150 semiconductors to which it gave 1 to 4 eV, HSE06 missed the measured gap by 0.3 eV on average, and was up to about 1 eV too narrow in ionic ones.", "Coordinates of k are in the reciprocal axes of the conventional cell.", "The remaining notes are on the crystal's structure and ground state.", "Nearly all the compounds of Fr from which the hull is built are copies of like elements' compounds, so a missing competing phase is likelier than usual.", "The gap in r²SCAN is typically 20 to 30% too narrow, by our tests."], "values": {"refractive_index_at_long_wavelengths": 1.65, "electronic_permittivity": 2.73, "refractive_index_at_589_nm": 1.71, "refractive_index_at_589_nm_by_polarisation": {"at 26° from c": 1.68, "at 40° from a": 1.7, "at 54° from b": 1.74}, "birefringence_at_long_wavelengths": 0.055, "birefringence_at_589_nm": 0.063, "abbe_number": 15, "onset_of_direct_absorption_at_1_per_μm_eV": 3.86, "onset_above_band_gap_eV": 0.08, "onset_of_direct_absorption_at_10_per_μm_eV": 4.02, "direct_absorption_at_589_nm_per_μm": 0, "efficiency_of_an_ideal_solar_cell_0.5_μm_thick_by_direct_absorption_percent": 0.1}, "structure": {"cell": {"a": 4.576, "b": 7.774, "c": 8.236, "alpha": 103.33, "beta": 106.79, "gamma": 90.54}, "sites": [["Fr", "1a", 0, 0, 0], ["Fr", "1a", 0.2639, 0.8383, 0.4881], ["K", "1a", 0.3374, 0.392, 0.5898], ["K", "1a", 0.5773, 0.4669, 0.1313], ["H", "1a", 0.1414, 0.3874, 0.2539], ["H", "1a", 0.2546, 0.6675, 0.8172], ["H", "1a", 0.4128, 0.6916, 0.8839], ["H", "1a", 0.4156, 0.1854, 0.8169], ["H", "1a", 0.6241, 0.8291, 0.2111], ["H", "1a", 0.6995, 0.0849, 0.351], ["H", "1a", 0.7324, 0.1822, 0.4012], ["H", "1a", 0.8401, 0.6115, 0.6233]], "relaxed_in": "r²SCAN", "starting_structure": "a guess, made by putting other elements into another crystal's structure, with its cell estimated from like compounds, by learned potentials and a fit to DFT's volumes"}, "ground_state": {"method": "r²SCAN", "program": "dft", "energy_above_hull_meV_per_atom": 47, "magnetic_order": "none"}, "notes_on_the_results": {"notes": ["Every transition is moved up by 0.53 eV, which makes the least direct gap 3.86 eV, as in HSE06. The band gap in HSE06 is 3.78 eV, and without phonons nothing is absorbed between the two.", "The transition across r²SCAN's least direct gap, at a point near k = (0.48, 0.1, −0.3), is weak: its Kane energy 2|p|²/m is 0.80 eV, as a mean over polarisations. The first transition at that point whose mean Kane energy is 1 eV or more lies 2.31 eV higher.", "The polarisations' onsets lie close together: their spread, from where one reaches 1 per μm to where all do, is 0.06 eV.", "Up to 11 eV, the mean ε₂, smoothed by 0.1 eV, has a peak of 2.6 at 5.1 eV."]}, "run_times": {"this_property": ["HSE06 single point with band energies (12 atoms, 20 k-points, bands at 11 k-points): 19 s on 16 vCPUs (Intel Xeon).", "r²SCAN single point with independent-particle optics, 2 runs (12 atoms, 60 k-points): 50 s (1 k-point for the optics, 24 empty bands) and 14 min (51 empty bands, k·p interpolation between the k-points) on 4 vCPUs (Intel Xeon).", "Together these used 64 vCPU-minutes."]}}